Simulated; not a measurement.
{"formula": "GeNb2Te4", "space_group": "P2_1/c", "property": "point defect", "of": {"defect": "Te vacancy", "site": ["Te", "4e", 0.3733, 0.7387, 0.1185]}, "method": {"name": "HSE06 supercell at one k-point, with the atoms held where r²SCAN+rVV10 left them after a search in PBEsol, and corrected for its size", "program": "VASP 6.6.1, with our DFT code for the band gap and the permittivities, and pydefect 0.10.1 for the correction", "known_error": "Seven anion vacancies' levels were 0.5 eV from measured ones on average; those tests had no host whose gap r²SCAN closes."}, "caution": "Some of these results are doubtful; see the notes after them.", "values": {"host_band_gap_eV": 0.24, "stable_charges": [0], "transition_levels": []}, "structure": {"cell": {"a": 6.483, "b": 7.947, "c": 15.053, "beta": 107.4}, "sites": [["Ge", "4e", 0.25, 0.1253, 0.2495], ["Nb", "4e", 0.144, 0.715, 0.7499], ["Nb", "4e", 0.3558, 0.0344, 0.7503], ["Te", "4e", 0.0564, 0.011, 0.3813], ["Te", "4e", 0.1266, 0.5112, 0.3819], ["Te", "4e", 0.3733, 0.7387, 0.1185], ["Te", "4e", 0.4447, 0.241, 0.1182]], "relaxed_in": "r²SCAN+rVV10", "starting_structure": "a calculated one from the Materials Project"}, "ground_state": {"method": "r²SCAN+rVV10", "program": "our DFT code", "energy_above_hull_meV_per_atom": 0, "magnetic_order": "none"}, "notes_on_the_results": {"notes": ["Charges from +2 to −2 were calculated, in a supercell of 56 atoms whose images lie 10.3 Å apart. There, at one mean-value k-point, away from Γ, VASP relaxed twelve defect structures with PBEsol, and then, with r²SCAN+rVV10, the best at each charge that the defect held. A relaxation stops, often at its first step in the second functional, once it is predicted to gain under 4 meV more in the first or 8 meV in the second, and that gain is counted. One that runs out of steps may have up to 50 meV left. The size correction (after Kumagai and Oba) uses a static permittivity of 10 to 24 by axis, from our DFT code's perturbation theory with r²SCAN. That functional gives this crystal a direct gap of only 0.33 eV, so the permittivity is a rough one, from a coarse k-mesh that avoids the points of high symmetry. Of three sites it is on the one that is lowest at a charge of 0, by 0.01 and 0.02 eV in PBEsol. Its other charges were started only there, and on another site its levels may differ. Of the four sites that Te has, only three were calculated.", "VASP then ran HSE06 on two of the defect's structures and on the perfect cell, with the atoms held. Those are the states that were stable in r²SCAN or might become so, and the hybrid hasn't tested any other charge. The valence-band top is the perfect cell's highest level, moved by r²SCAN's step from its k-point to the true top, and the gap of 0.2 eV is HSE06's by our DFT code. Spin–orbit coupling is left out, and may narrow that gap by up to a few tenths of an eV.", "The defect is neutral at every Fermi level, with no level found in the gap. No positive state was found to be stable in the gap. No negative state was found to be stable in the gap (though the crossing (0/−1) lies only 0.15 eV inside the conduction band).", "Counting from the valence-band top, the study from r²SCAN+rVV10's energies, in the same gap, has no level in the gap.", "At a charge of 0, its nearest Ge (at first 2.80 Å away) moves about 0.2 Å inwards, its 3 nearest Nb (at first 2.83 to 2.97 Å away) move about 0.05 Å outwards, and its nearest Te (at first 3.32 Å away) moves about 0.25 Å inwards.", "The remaining notes are on the crystal's structure and ground state.", "The ground state's band edges weren't searched for again with spin–orbit coupling, so its gap with that may be too wide.", "In r²SCAN+rVV10, a gap as narrow as this crystal's is often half the real one, or less."]}, "run_times": {"this_property": ["Our DFT code, r²SCAN single point, 2 runs (28 atoms): 11 s (18 k-points) and 24 s (60 k-points) on 16 vCPUs.", "Our DFT code, r²SCAN single point with band energies, 2 runs (28 atoms, 36 k-points): 84 s (bands at 14 k-points) and 2.0 min (bands at 92 k-points) on 4 vCPUs (Intel Xeon).", "Our DFT code, HSE06 single point with band energies, 2 runs (28 atoms, 16 k-points): 5.4 min (bands at 1 k-point) and 6.4 min (bands at 5 k-points) on 32 vCPUs (AMD EPYC).", "Our DFT code, HSE06 single point (28 atoms, 16 k-points): 6.3 min on 32 vCPUs (AMD EPYC).", "Our DFT code, r²SCAN single point with band energies (28 atoms, 30 k-points, bands at 4 k-points): 15 s on 16 vCPUs (AMD EPYC).", "Our DFT code, r²SCAN DFPT permittivity and Born charges with their ground state (28 atoms, 18 k-points): 22 min on 16 vCPUs (AMD EPYC).", "Our DFT code, r²SCAN DFPT Γ-point phonons with their ground state (28 atoms, 18 k-points): 3.6 h on 16 vCPUs (AMD EPYC).", "pydefect, finite-size charge corrections, 11 runs: 2 to 3 s each on 4 vCPUs, summing to 26 s.", "Its runs, timed or not, include those on the perfect crystal, and the semilocal search for the defect's structures."]}}